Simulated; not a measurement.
{"formula": "YSc2In3Se6", "space_group": "C2/m", "property": "refractive index and optical absorption", "method": {"name": "r²SCAN+rVV10 by independent particles, moved to HSE06's gap, without excitons, local fields, phonons or spin–orbit coupling", "program": "dft", "known_error": "In our tests on 54 crystals with direct gaps over 1.2 eV, it missed the refractive index measured below the gap by 3% on average, while Abbe numbers were about a quarter too high, and absorption near the edge was often only half the measured."}, "notes": ["Coordinates of k are in the reciprocal axes of the conventional cell."], "caution": "Some of these results are doubtful; see the notes after them.", "values": {"refractive_index_at_long_wavelengths": 3.11, "electronic_permittivity": 9.69, "refractive_index_at_589_nm": 3.8, "refractive_index_at_589_nm_by_polarisation": {"along a": 3.59, "along b": 3.6, "perpendicular to the ab plane": 4.19}, "birefringence_at_long_wavelengths": 0.265, "birefringence_at_589_nm": 0.602, "abbe_number": null, "onset_of_direct_absorption_at_1_per_μm_eV": 1.72, "onset_above_band_gap_eV": 1.0, "onset_of_direct_absorption_at_10_per_μm_eV": 2.28, "direct_absorption_at_589_nm_per_μm": 6.5, "efficiency_of_an_ideal_solar_cell_0.5_μm_thick_by_direct_absorption_percent": 9.1}, "structure": {"cell": {"a": 6.879, "b": 11.895, "c": 7.959, "beta": 106.67}, "sites": [["Y", "2a", 0, 0, 0], ["Sc", "4g", 0, 0.3332, 0], ["In", "2d", 0, 0.5, 0.5], ["In", "4h", 0, 0.1625, 0.5], ["Se", "4i", 0.2799, 0, 0.7994], ["Se", "8j", 0.2414, 0.1733, 0.2053]], "relaxed_in": "r²SCAN+rVV10", "starting_structure": "a calculated one from the Alexandria database"}, "ground_state": {"method": "r²SCAN+rVV10", "program": "dft", "energy_above_hull_meV_per_atom": 40, "magnetic_order": "none"}, "notes_on_the_results": {"notes": ["Every transition is moved up by 0.31 eV, which makes the least direct gap 1.25 eV, as in HSE06. The band gap in HSE06 is 0.73 eV, and without phonons nothing is absorbed between the two.", "The transition across r²SCAN+rVV10's least direct gap, at the zone-boundary point k = (0, 0, 0.5), is forbidden or nearly so: its Kane energy 2|p|²/m is under 0.01 eV. The first transition at that point whose mean Kane energy is 1 eV or more lies 1.22 eV higher.", "Direct absorption that is under 1 per μm, but can still matter in a thick piece, begins at the least direct gap of 1.25 eV.", "Some polarisation reaches 1 per μm at 1.62 eV, and at 1.95 eV all of them do, a spread of 0.33 eV. The first polarisation lies nearly perpendicular to the ab plane and the last along b, 90° apart.", "Up to 8 eV, the mean ε₂, smoothed, has peaks of 16 at 3.5 eV and 19 at 4.4 eV.", "Light of 589 nm lies above the direct gap, so the index there is the real part of a complex one, which we haven't tested and which can change fast with the wavelength. The mean index rises by 0.2469 from 656 to 486 nm, for an Abbe number of 11.4, which doesn't count, since the crystal absorbs at or near those wavelengths.", "Sunlight (AM1.5G) offers 59.1 mA/cm² above the band gap of 0.73 eV, of which a film 500 nm thick on a mirror, with no reflection at its front, absorbs 23.2 by direct transitions. With only the radiative loss of a perfect absorber with that gap, a film's efficiency would be 9.1%. With so indirect a gap a real film also absorbs with a phonon's help, as silicon does, and could be far more efficient.", "The onsets share the error of HSE06's gap. In our tests on 27 semiconductors to which it gave under 1 eV, HSE06 missed the measured gap by 0.2 eV on average.", "The remaining notes are on the crystal's structure and ground state.", "In r²SCAN+rVV10, a gap as narrow as this crystal's is often half the real one, or less."]}, "run_times": {"this_property": ["HSE06 single point with band energies (12 atoms, 48 k-points, bands at 4 k-points): 52 s on 16 vCPUs (AMD EPYC).", "r²SCAN+rVV10 single point with independent-particle optics, 2 runs (12 atoms, 100 k-points): 18 s (1 k-point for the optics, 34 empty bands) and 6.7 min (72 empty bands) on 16 vCPUs (AMD EPYC).", "Together these used 2.1 vCPU-hours."]}}